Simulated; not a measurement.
{"formula": "CoNi2Pt3", "space_group": "Cmmm", "property": "relaxed structure and formation energy", "method": {"name": "r²SCAN", "program": "dft", "known_error": "On magnetic metals in our tests, it missed measured formation enthalpies by 0.08 eV per atom and volumes by 2% on average. Its competing phases and elements may have used any of our builds. Put on one zero, their energies agreed within 0.13 meV per atom in nine of ten, but about one magnetic run in fifty ended in another state."}, "notes": ["A learned potential took the relaxation's first steps, and DFT finished it. No distortion of lower symmetry was looked for, except any that an order of spins or orbitals brings, so the crystal may be unstable against one.", "The values with spin–orbit coupling rest on a further run, with no atom moved and the spins started along c. All the others leave it out.", "The hull is built from a list of measured and predicted phases of these elements, in the same method. Most of those were relaxed by a learned potential and then loosely by DFT, which in a few left the potential's cell as it was.", "In our tests the cohesive energies of 22 transition metals missed by 0.4 eV per atom on average, and a compound carries its elements' errors in proportion.", "The states at the Fermi level are averaged over about 0.1 eV.", "A label such as Ni1 counts that element's sites, in the structure's order.", "The formation energy is relative to ferromagnetic fcc Co (lower in r²SCAN than its usual form), ferromagnetic fcc Ni and fcc Pt.", "Our list of phases has no other structure of this formula, so none was compared.", "r²SCAN puts the magnetic metals Cr, Fe and Co too low in energy beside many of their compounds, so one that has been made can seem unstable, most of all where that element is among its competing phases. In our tests, the formation energies of CoSb, Co₂P, Zr₂Co, HfCo₂, FeGe, FeSi and Cr₃Si lay about 0.1 to 0.2 eV per atom above measured ones, but those of Pt's alloys with Cr or Fe (CrPt₃, FePt, FePt₃ and Fe₃Pt) lay about as far below.", "r²SCAN can give a metal moments that are too large, or that the real one lacks, and can choose the wrong order."], "values": {"formation_energy_eV_per_atom": -0.134, "energy_above_hull_meV_per_atom": 5, "cohesive_energy_eV_per_atom": 5.31, "band_gap_eV": 0.0, "states_at_fermi_level_per_eV_per_atom": 0.94, "unenhanced_sommerfeld_coefficient_mJ_per_K2_per_mol_of_atoms": 2.22, "density_g_per_cm3": 15.98, "volume_Å3_per_atom": 13.19, "magnetic_order": "ferromagnetic", "kind_of_order_is_decided_in_this_method": true, "net_moment_μB_per_formula_unit": 5.08, "formation_energy_with_spin_orbit_eV_per_atom": -0.126, "band_gap_with_spin_orbit_eV": 0.0, "states_at_fermi_level_with_spin_orbit_per_eV_per_atom": 0.94, "dimensions_of_bonding": 3, "is_polar": false, "nearest_neighbours_Å": {"Co–Pt": 2.61, "Ni–Pt": 2.62}, "neighbours": {"Co": "8 Pt (2 at 2.61, 4 at 2.63 and 2 at 2.66 Å), 2 Co at 2.64 Å and 2 Ni at 2.73 Å [cuboctahedron]", "Ni1": "8 Pt at 2.63 Å and 4 Co at 2.73 Å [cuboctahedron]", "Ni2": "8 Pt at 2.63 Å and 4 Ni at 2.71 Å [cuboctahedron]", "Ni3": "8 Pt (2 at 2.62, 4 at 2.63 and 2 at 2.65 Å) and 4 Ni (2 at 2.67 and 2 at 2.71 Å) [cuboctahedron]", "Pt1": "6 Ni (4 at 2.63 and 2 at 2.65 Å), 2 Co at 2.66 Å and 4 Pt at 2.69 Å [cuboctahedron]", "Pt2": "3 Co (1 at 2.61 and 2 at 2.63 Å), 5 Ni (1 at 2.62 and 4 at 2.63 Å) and 4 Pt (2 at 2.69 and 2 at 2.70 Å) [cuboctahedron]"}, "lowest_mixture_of_other_formulas": [{"formula": "Co2Ni3Pt5", "space_group": "C2/m", "share_of_atoms": 0.833, "formation_energy_eV_per_atom": -0.14, "structure_is_from": "Alexandria"}, {"formula": "NiPt", "space_group": "P4/mmm", "share_of_atoms": 0.167, "formation_energy_eV_per_atom": -0.132, "structure_is_from": "the Materials Project"}], "energy_above_that_mixture_meV_per_atom": 5}, "structure": {"cell": {"a": 3.808, "b": 11.447, "c": 7.262}, "sites": [["Co", "4i", 0, 0.3296, 0], ["Ni", "2a", 0, 0, 0], ["Ni", "2d", 0, 0, 0.5], ["Ni", "4j", 0, 0.3316, 0.5], ["Pt", "4l", 0, 0.5, 0.2496], ["Pt", "8n", 0, 0.1662, 0.2501]], "relaxed_in": "r²SCAN", "before_relaxation": {"source": "a calculated one from the Alexandria database", "space_group": "Cmmm", "cell": {"a": 3.838, "b": 11.504, "c": 7.341}, "sites": [["Co", "4i", 0, 0.3291, 0], ["Ni", "2a", 0, 0, 0], ["Ni", "2d", 0, 0, 0.5], ["Ni", "4j", 0, 0.3323, 0.5], ["Pt", "4l", 0, 0.5, 0.2484], ["Pt", "8n", 0, 0.1664, 0.2488]]}}, "notes_on_the_results": {"notes": ["The relaxed crystal is itself among the listed phases, one from Alexandria."]}, "run_times": {"relaxation_and_ground_state": ["The learned potential PET-OMat, first guess at the structure, which DFT may not use (12 atoms): 9 s on 4 vCPUs (AMD EPYC).", "r²SCAN single point, 2 runs (12 atoms): 17 s (300 k-points, light settings) and 21 s (72 k-points, spin-polarised) on 4 vCPUs (AMD EPYC).", "r²SCAN single point, 40 runs (spin-polarised): from 11 s (12 atoms, 300 k-points, light settings) to 1.9 min (48 atoms, 72 k-points, light settings) on 16 vCPUs (AMD EPYC), summing to 29 min.", "r²SCAN relaxation, 3 runs (spin-polarised): from 22 s (12 atoms, 240 k-points, 5 steps) to 1.8 min (24 atoms, 120 k-points, 7 steps) on 16 vCPUs (AMD EPYC), summing to 3.7 min.", "r²SCAN single point with band energies (12 atoms, 540 k-points, bands at 244 k-points, spin-polarised): 42 s on 16 vCPUs (AMD EPYC).", "r²SCAN single point with density of states (12 atoms, 108 k-points, 864-point k-mesh for the density of states, spin-polarised): 23 s on 16 vCPUs (AMD EPYC).", "r²SCAN+SOC single point with density of states (12 atoms, 108 k-points, 864-point k-mesh for the density of states): 53 s on 16 vCPUs (AMD EPYC).", "Together these used 9.2 vCPU-hours."]}}